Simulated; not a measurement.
{"formula": "CuIn2PS2", "space_group": "I-4m2", "property": "point defect", "of": {"defect": "P on S's site"}, "method": {"name": "DD-RSH-CAM supercell at one k-point, with the atoms held where r²SCAN left them after a search in PBEsol, and corrected for its size", "program": "VASP 6.6.1, with our DFT code for the band gap and the permittivities, and pydefect 0.10.1 for the correction", "known_error": "This sort of defect wasn't checked systematically, but donors' levels deeper than 0.1 eV were 0.4 eV from measured ones on average, and anion vacancies' 0.2 eV."}, "notes": ["Those differ slightly, which adds to the error of any difference between the runs, and can by itself fail a check.", "Charges from +1 to −1 were calculated, in a supercell of 54 atoms whose images lie 12.0 Å apart. There, at one mean-value k-point, away from Γ, VASP relaxed nine defect structures with PBEsol, and then, with r²SCAN, the best at each charge that the defect held. A relaxation stops, often at its first step in the second functional, once it is predicted to gain under 4 meV more in the first or 8 meV in the second, and that gain is counted. One that runs out of steps may have up to 50 meV left. The size correction (after Kumagai and Oba) uses a static permittivity of 11.1 to 11.8 by axis, from our DFT code's perturbation theory with r²SCAN. That functional gives this crystal a direct gap of only 0.22 eV, so the permittivity is a rough one, from a coarse k-mesh that avoids the points of high symmetry.", "Only the nearest neighbours are listed, so longer bonds may be left out.", "The remaining notes are on the crystal's structure and ground state.", "r²SCAN puts Cu's and Ag's filled d levels too high, so such a compound's gap is typically 0.6 to 1.1 eV too narrow, and can close."], "caution": "Some of these results are doubtful; see the notes after them.", "values": {"host_band_gap_eV": 1.35, "stable_charges": [0, -1], "further_charges_may_be_stable": true, "transition_levels": [{"charges": "0/-1", "above_valence_band_eV": 0.95, "below_conduction_band_eV": 0.4}]}, "structure": {"cell": {"a": 4.039, "c": 16.707}, "sites": [["Cu", "2a", 0, 0, 0], ["In", "4e", 0, 0, 0.3409], ["P", "2c", 0, 0.5, 0.25], ["S", "4f", 0, 0.5, 0.5699]], "relaxed_in": "r²SCAN", "starting_structure": "a calculated one, made by putting other elements into a structure from the Materials Project or the Crystallography Open Database and relaxing it with the learned potential PET-OMat"}, "ground_state": {"method": "r²SCAN", "program": "our DFT code", "energy_above_hull_meV_per_atom": 16, "magnetic_order": "none"}, "notes_on_the_results": {"notes": ["VASP then ran DD-RSH-CAM on three of the defect's structures and on the perfect cell, with the atoms held. Those are the states that were stable in r²SCAN or might become so, and the hybrid hasn't tested any other charge. The valence-band top is the perfect cell's highest level, moved by r²SCAN's step from its k-point to the true top, and the gap of 1.4 eV is DD-RSH-CAM's by our DFT code. DD-RSH-CAM's share of exact exchange falls from 100% at short range to 10% at long range, which is the inverse of the crystal's electronic permittivity, and is half way between at 0.4 Å. In our tests DD-RSH-CAM gives Cu₂O its measured gap, but makes those of CuCl, CuBr and CuI 0.5 to 0.8 eV too wide.", "As the Fermi level rises through the gap, the defect's charge goes from 0 to −1. (0/−1) lies 0.95 eV above the valence-band top and 0.40 eV below the conduction-band bottom. No positive state was found to be stable in the gap (but no starting structure put a second hole into the first one's distortion).", "Counting from the valence-band top, the study from r²SCAN's energies, in HSE06's gap of 1.0 eV, has (0/−1) at 0.56 eV. That puts (0/−1) 0.41 eV below HSE06's conduction-band bottom. That study's energy at a charge of 0 isn't plain r²SCAN's, whose self-interaction tends to spread a carrier. The trapped hole's energy is taken from its orbital, as calculated in the same structure without that carrier. Not all of that study's levels are settled.", "At a charge of −1, it has 2 Cu at 2.25 Å and 2 In at 2.47 Å, where S had 2 Cu at 2.33 Å and 2 In at 2.51 Å. At a charge of 0, with one unpaired electron and 70% of the atoms' spin on one P and two Cu, it has 2 Cu at 2.30 Å and 2 In at 2.50 Å, where S had 2 Cu at 2.33 Å and 2 In at 2.51 Å.", "With self-interaction taken out, the study in r²SCAN traps a hole 0.56 eV from the valence-band top, at a charge of 0. Methods can differ by half an eV or more on such a carrier, even on one structure."]}, "run_times": {"this_property": ["Our DFT code, r²SCAN DFPT permittivity and Born charges with their ground state (6 atoms, 400 k-points, 11×11×11 k-mesh for the density and further k-points of its own for the field's response): 72 s on 4 vCPUs (Intel Xeon 6975P-C).", "Our DFT code, RPA@r²SCAN dielectric matrix at one q-point with its ground state (6 atoms, 9 k-points, 1,223 empty bands, 150 eV screening cutoff): 21 s on 16 vCPUs (Intel Xeon).", "Our DFT code, DD-RSH-CAM single point (6 atoms, 147 k-points): 29 s on 16 vCPUs (AMD EPYC).", "Our DFT code, DD-RSH-CAM's screened stand-in single point with band energies (6 atoms, 147 k-points, bands at 1 k-point): 38 s on 16 vCPUs (AMD EPYC).", "Our DFT code, r²SCAN single point (6 atoms, 64 k-points): 7 s on 4 vCPUs (AMD EPYC).", "Our DFT code, HSE06 single point with band energies, 2 runs (6 atoms, 147 k-points): 39 s (bands at 1 k-point) and 53 s (bands at 3 k-points) on 16 vCPUs (AMD EPYC).", "Our DFT code, HSE06 single point (6 atoms, 147 k-points): 48 s on 16 vCPUs (Intel Xeon).", "Our DFT code, r²SCAN single point with band energies (6 atoms, 147 k-points, bands at 4 k-points): 7 s on 4 vCPUs (AMD EPYC).", "Our DFT code, r²SCAN DFPT permittivity and Born charges with their ground state (6 atoms, 64 k-points): 2.6 min on 4 vCPUs (AMD EPYC).", "Our DFT code, r²SCAN DFPT Γ-point phonons with their ground state (6 atoms, 64 k-points): 11 min on 4 vCPUs (AMD EPYC).", "pydefect, finite-size charge corrections, 15 runs: 2 to 3 s each on 4 vCPUs, summing to 32 s.", "Its runs, timed or not, include those on the perfect crystal, and the semilocal search for the defect's structures."]}}